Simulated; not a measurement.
{"formula": "HfTiCSe", "space_group": "P6_3mc", "property": "orbital make-up of the electronic states", "method": {"name": "r²SCAN, with Löwdin's projections of the states", "program": "our DFT code", "known_error": "In our tests on 61 crystals, our DFT code and VASP agreed within 0.05 eV on a centre and 1 point on a share nine times in ten, but another choice of orbitals often changes a share by 10 to 60% of itself, and typically moves a centre by 0.1 eV, or by 0.3 for an early metal's d and 0.7 for a metal's p."}, "notes": ["Our DFT code projects the states on free atoms' orbitals, made orthogonal by Löwdin's method, and our own script averages over energy, so counts and shares are approximate.", "A shell's centre is the mean energy of the middle 80% of its filled states, over all its element's atoms, and its marks are the means around their 10% and 90% points. Its count includes its share of the bonds, so a formally empty shell has one too.", "Energies are from the Fermi level, and states are counted down to −17 eV. A shell may have gaps between its marks, so its centre is a mean and needn't be a level. Weight in a distant band can pull a mark far out, and the centre too.", "Densities of states are of both spins, and are converged to about 5%, except beside narrow peaks and in dips. Those at the Fermi level are averaged over about 0.1 eV, so beside a steep edge they take in its tail.", "The rest of the states lies in shells that aren't named, such as most elements' outer s, or in no orbital, as between the atoms. Most metals' empty p shells aren't projected on, so their neighbours' counts and shares take in part of that weight.", "These states are calculated without spin–orbit coupling, which would split Hf 5d and Se 4p."], "values": {"filled_shells": {"Hf 5d": {"electrons_per_atom": 3.0, "centre_eV": null, "lower_mark_eV": null, "upper_mark_eV": -0.8}, "Ti 3d": {"electrons_per_atom": 2.8, "centre_eV": -2.91, "lower_mark_eV": -7.4, "upper_mark_eV": -0.5}, "C 2p": {"electrons_per_atom": 3.4, "centre_eV": -3.74, "lower_mark_eV": -5.5, "upper_mark_eV": -2.8}, "Se 4p": {"electrons_per_atom": 4.6, "centre_eV": -4.81, "lower_mark_eV": -6.8, "upper_mark_eV": -2.5}}, "states_at_the_fermi_level_per_eV_per_atom": 0.24, "mean_states_per_eV_per_atom_in_ranges_from_the_fermi_level": {"−1.5 to 0 eV": 0.3, "−0.3 to 0 eV": 0.19, "0 to 0.3 eV": 0.29, "0 to 1.5 eV": 0.5}, "shares_at_the_fermi_level_percent": {"Ti 3d": 62, "Hf 5d": 29, "Se 4p": 3, "C 2p": 3, "the rest": 3}, "states_at_the_fermi_level_per_eV_per_atom_of_its_element": {"Hf 5d": 0.28, "Ti 3d": 0.59, "C 2p": 0.027, "Se 4p": 0.029}}, "structure": {"cell": {"a": 3.362, "c": 12.003}, "sites": [["Hf", "2b", "1/3", "2/3", 0], ["Ti", "2b", "1/3", "2/3", 0.3121], ["C", "2a", 0, 0, 0.401], ["Se", "2b", "1/3", "2/3", 0.6618]], "relaxed_in": "r²SCAN", "starting_structure": "a calculated one from the Open Quantum Materials Database"}, "ground_state": {"method": "r²SCAN", "program": "our DFT code", "energy_above_hull_meV_per_atom": 12, "magnetic_order": "none"}, "notes_on_the_results": {"notes": ["Part of Hf 5d lies far down, among the s bands, which pull its lower mark down to −10.6 eV, and can pull its centre too, which comes out at −4.05 eV, so neither is given as a value.", "Within 1.5 eV of the Fermi level the density of states, per eV and atom and averaged over about 0.1 eV, is highest (0.79) at the upper end of that range. Within 1.5 eV of the Fermi level it is lowest (0.19) at −0.25 eV."]}, "run_times": {"this_property": ["Our DFT code, r²SCAN single point with density of states (8 atoms, 432 k-points, 2,904-point k-mesh for the density of states): 58 s on 4 vCPUs (AMD EPYC)."]}}